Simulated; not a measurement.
{"material": "amorphous Ti₀.₆La₀.₄O₁.₈ on 4H-SiC", "family": "amorphous insulators on GaN and silicon carbide", "design": {"channel": "4H-SiC", "host": "Ti", "guest": "La", "share": 0.4, "nitrogen": 0}, "what": "one periodic stack of amorphous Ti₀.₆La₀.₄O₁.₈ and 4H-SiC(0001), with two interfaces", "formula": "La14Ti21C120H24O75Si120", "method": "Quenched from the melt with the learned potential PET-MAD, and partly relaxed in r²SCAN with the channel's inner planes held. The barriers use this stack's line-up, HSE06 edges for the channel, and dielectric-dependent PBE0 edges for the vibrating glass. The channel is two mirrored halves, whose backs are capped with hydrogen and face each other across a gap.", "check_against_measurements": {"summary": "Barriers for holes were compared with 18 photoemission values from three groups, mostly of simple oxides on GaN. A change of insulator within one group's values was 0.63 eV off, against 1.03 eV for predicting no change, but among the metal oxides alone it was hardly better than predicting no change. Barriers for electrons failed the same check (1.6 eV off, no better than no change), and oxynitrides, the interface's own dipole and the other properties are unchecked.", "properties": {"barrier for holes": {"bar": "missed, with an error in a change of 0.63 eV, where 0.5 was allowed and predicting no change gives 1.03", "least_change_taken_as_resolved": "0.65 eV"}}, "failed": {"barrier for electrons": "an error in a change of 1.63 eV, against a bar of 0.50 and 1.60 for predicting no change"}}, "known_limit": "Against 12 measured cases on GaN and SiC, ten of this method's conduction edges were within about 0.8 eV, as often high as low. MgO's was about 3 eV too low, and that of an oxide of Al and Ti 1.5 eV too high. So a change in the barrier for electrons between insulators was no better than predicting none.", "caveats": ["By our own rule, a cell is partly crystallised if its cations' strongest Bragg peak is over half a perfect crystal's. Glassy ones have 0.15 to 0.4 of it, and some lie between.", "The hybrid's gaps of these glasses can miss those of real films by about 2 eV either way. Silica's is 9.9 eV against a measured 8.9 (Afanas'ev and Stesmans, 2000), and MgO's barriers on GaN are 2.3 eV for holes and 0.1 for electrons, against a measured 1.2 and 2.8 (Supardan and colleagues, 2019)."], "quench_ps": 13.8, "partly_crystallised": false, "strongest_bragg_peak_of_the_cations": 0.223, "barriers_ev": {"electrons": -0.137, "holes": 2.031}, "r2scan_gap_at_one_k_point_ev": 1.66, "largest_force_left_ev_angstrom": 0.297, "structure_from_learned_potential": {"lattice_angstrom": [[9.228, 5.328, 0.0], [-9.228, 5.328, 0.0], [0.0, 0.0, 45.154]], "sites_fractional": [["Si", 0.9985, 0.4983, 0.6073], ["Si", 0.1652, 0.835, 0.6066], ["Si", 0.0026, 0.0016, 0.6055], ["Si", 0.1692, 0.3295, 0.6066], ["Si", 0.3297, 0.666, 0.6086], ["Si", 0.3339, 0.1665, 0.6067], ["Si", 0.5048, 0.503, 0.6088], ["Si", 0.6716, 0.8364, 0.6085], ["Si", 0.4969, 0.9958, 0.6061], ["Si", 0.6678, 0.3267, 0.6068], ["Si", 0.8375, 0.6688, 0.607], ["Si", 0.8351, 0.1659, 0.6066], ["C", 0.1656, 0.6671, 0.5933], ["C", 0.3335, 0.9995, 0.5928], ["C", 0.1691, 0.1657, 0.5918], ["C", 0.3352, 0.5014, 0.5946], ["C", 0.4997, 0.83, 0.5942], ["C", 0.5025, 0.3336, 0.5939], ["C", 0.6701, 0.6692, 0.5939], ["C", 0.8353, 0.0009, 0.5927], ["C", 0.6663, 0.1615, 0.5926], ["C", 0.8316, 0.4981, 0.5935], ["C", 0.0009, 0.8343, 0.5923], ["C", 0.0017, 0.3324, 0.5932], ["Si", 0.1666, 0.6667, 0.5515], ["Si", 0.3333, 0.9999, 0.551], ["Si", 0.167, 0.1666, 0.5507], ["Si", 0.3338, 0.5007, 0.5519], ["Si", 0.4998, 0.8323, 0.5517], ["Si", 0.5005, 0.3337, 0.5517], ["Si", 0.6672, 0.6672, 0.5518], ["Si", 0.8335, 0.0001, 0.5511], ["Si", 0.6665, 0.1656, 0.5509], ["Si", 0.8327, 0.4997, 0.5514], ["Si", 0.0, 0.8334, 0.5508], ["Si", 0.0003, 0.333, 0.5513], ["C", 0.1667, 0.5, 0.5373], ["C", 0.3333, 0.8333, 0.5373], ["C", 0.1667, 1.0, 0.5373], ["C", 0.3333, 0.3333, 0.5373], ["C", 0.5, 0.6667, 0.5373], ["C", 0.5, 0.1667, 0.5373], ["C", 0.6667, 0.5, 0.5373], ["C", 0.8333, 0.8333, 0.5373], ["C", 0.6667, 1.0, 0.5373], ["C", 0.8333, 0.3333, 0.5373], ["C", 0.0, 0.6667, 0.5373], ["C", 0.0, 0.1667, 0.5373], ["Si", 0.1667, 0.5, 0.4954], ["Si", 0.3333, 0.8333, 0.4954], ["Si", 0.1667, 1.0, 0.4954], ["Si", 0.3333, 0.3333, 0.4954], ["Si", 0.5, 0.6667, 0.4954], ["Si", 0.5, 0.1667, 0.4954], ["Si", 0.6667, 0.5, 0.4954], ["Si", 0.8333, 0.8333, 0.4954], ["Si", 0.6667, 1.0, 0.4954], ["Si", 0.8333, 0.3333, 0.4954], ["Si", 0.0, 0.6667, 0.4954], ["Si", 0.0, 0.1667, 0.4954], ["C", 0.1667, 0.6667, 0.4814], ["C", 0.3333, 0.0, 0.4814], ["C", 0.1667, 0.1667, 0.4814], ["C", 0.3333, 0.5, 0.4814], ["C", 0.5, 0.8333, 0.4814], ["C", 0.5, 0.3333, 0.4814], ["C", 0.6667, 0.6667, 0.4814], ["C", 0.8333, 0.0, 0.4814], ["C", 0.6667, 0.1667, 0.4814], ["C", 0.8333, 0.5, 0.4814], ["C", 0.0, 0.8333, 0.4814], ["C", 0.0, 0.3333, 0.4814], ["Si", 0.1667, 0.6667, 0.4396], ["Si", 0.3333, 0.0, 0.4396], ["Si", 0.1667, 0.1667, 0.4396], ["Si", 0.3333, 0.5, 0.4396], ["Si", 0.5, 0.8333, 0.4396], ["Si", 0.5, 0.3333, 0.4396], ["Si", 0.6667, 0.6667, 0.4396], ["Si", 0.8333, 0.0, 0.4396], ["Si", 0.6667, 0.1667, 0.4396], ["Si", 0.8333, 0.5, 0.4396], ["Si", 0.0, 0.8333, 0.4396], ["Si", 0.0, 0.3333, 0.4396], ["C", 1.0, 0.5, 0.4258], ["C", 0.1667, 0.8333, 0.4258], ["C", 0.0, 0.0, 0.4258], ["C", 0.1667, 0.3333, 0.4258], ["C", 0.3333, 0.6667, 0.4258], ["C", 0.3333, 0.1667, 0.4258], ["C", 0.5, 0.5, 0.4258], ["C", 0.6667, 0.8333, 0.4258], ["C", 0.5, 1.0, 0.4258], ["C", 0.6667, 0.3333, 0.4258], ["C", 0.8333, 0.6667, 0.4258], ["C", 0.8333, 0.1667, 0.4258], ["Si", 1.0, 0.5, 0.3839], ["Si", 0.1667, 0.8333, 0.3839], ["Si", 0.0, 0.0, 0.3839], ["Si", 0.1667, 0.3333, 0.3839], ["Si", 0.3333, 0.6667, 0.3839], ["Si", 0.3333, 0.1667, 0.3839], ["Si", 0.5, 0.5, 0.3839], ["Si", 0.6667, 0.8333, 0.3839], ["Si", 0.5, 1.0, 0.3839], ["Si", 0.6667, 0.3333, 0.3839], ["Si", 0.8333, 0.6667, 0.3839], ["Si", 0.8333, 0.1667, 0.3839], ["C", 0.1667, 0.6667, 0.3699], ["C", 0.3333, 0.0, 0.3699], ["C", 0.1667, 0.1667, 0.3699], ["C", 0.3333, 0.5, 0.3699], ["C", 0.5, 0.8333, 0.3699], ["C", 0.5, 0.3333, 0.3699], ["C", 0.6667, 0.6667, 0.3699], ["C", 0.8333, 0.0, 0.3699], ["C", 0.6667, 0.1667, 0.3699], ["C", 0.8333, 0.5, 0.3699], ["C", 0.0, 0.8333, 0.3699], ["C", 0.0, 0.3333, 0.3699], ["H", 0.1667, 0.6667, 0.3462], ["H", 0.3333, 0.0, 0.3462], ["H", 0.1667, 0.1667, 0.3462], ["H", 0.3333, 0.5, 0.3462], ["H", 0.5, 0.8333, 0.3462], ["H", 0.5, 0.3333, 0.3462], ["H", 0.6667, 0.6667, 0.3462], ["H", 0.8333, 0.0, 0.3462], ["H", 0.6667, 0.1667, 0.3462], ["H", 0.8333, 0.5, 0.3462], ["H", 0.0, 0.8333, 0.3462], ["H", 0.0, 0.3333, 0.3462], ["Si", 0.9992, 0.5007, 0.0005], ["Si", 0.1667, 0.8403, 0.9996], ["Si", 0.9927, 0.9962, 0.9984], ["Si", 0.1654, 0.3352, 0.9995], ["Si", 0.3317, 0.6717, 0.9994], ["Si", 0.3336, 0.17, 0.9995], ["Si", 0.4956, 0.5031, 0.9982], ["Si", 0.6609, 0.8353, 0.0002], ["Si", 0.4994, 0.0035, 0.0013], ["Si", 0.664, 0.3343, 0.0009], ["Si", 0.8353, 0.6659, 0.9995], ["Si", 0.8326, 0.1707, 0.0009], ["C", 0.1655, 0.6703, 0.0132], ["C", 0.3338, 0.0041, 0.0141], ["C", 0.1626, 0.1662, 0.0126], ["C", 0.3308, 0.5033, 0.013], ["C", 0.4962, 0.8349, 0.0144], ["C", 0.4986, 0.3385, 0.0133], ["C", 0.6656, 0.668, 0.0123], ["C", 0.8298, 0.0011, 0.0133], ["C", 0.6657, 0.1685, 0.0147], ["C", 0.8323, 0.4994, 0.014], ["C", 0.9982, 0.8348, 0.0139], ["C", 0.0006, 0.3349, 0.0142], ["Si", 0.1667, 0.6674, 0.0555], ["Si", 0.3333, 0.0007, 0.0558], ["Si", 0.1656, 0.1663, 0.0551], ["Si", 0.3329, 0.5006, 0.0554], ["Si", 0.4991, 0.8333, 0.056], ["Si", 0.4997, 0.3347, 0.0554], ["Si", 0.6664, 0.6666, 0.055], ["Si", 0.833, 0.0, 0.0555], ["Si", 0.6665, 0.1669, 0.0562], ["Si", 0.8332, 0.5, 0.0558], ["Si", 0.9998, 0.8338, 0.0555], ["Si", 0.0004, 0.3335, 0.0559], ["C", 0.1667, 0.5, 0.0696], ["C", 0.3333, 0.8333, 0.0696], ["C", 0.1667, 1.0, 0.0696], ["C", 0.3333, 0.3333, 0.0696], ["C", 0.5, 0.6667, 0.0696], ["C", 0.5, 0.1667, 0.0696], ["C", 0.6667, 0.5, 0.0696], ["C", 0.8333, 0.8333, 0.0696], ["C", 0.6667, 1.0, 0.0696], ["C", 0.8333, 0.3333, 0.0696], ["C", 0.0, 0.6667, 0.0696], ["C", 0.0, 0.1667, 0.0696], ["Si", 0.1667, 0.5, 0.1115], ["Si", 0.3333, 0.8333, 0.1115], ["Si", 0.1667, 1.0, 0.1115], ["Si", 0.3333, 0.3333, 0.1115], ["Si", 0.5, 0.6667, 0.1115], ["Si", 0.5, 0.1667, 0.1115], ["Si", 0.6667, 0.5, 0.1115], ["Si", 0.8333, 0.8333, 0.1115], ["Si", 0.6667, 1.0, 0.1115], ["Si", 0.8333, 0.3333, 0.1115], ["Si", 0.0, 0.6667, 0.1115], ["Si", 0.0, 0.1667, 0.1115], ["C", 0.1667, 0.6667, 0.1255], ["C", 0.3333, 0.0, 0.1255], ["C", 0.1667, 0.1667, 0.1255], ["C", 0.3333, 0.5, 0.1255], ["C", 0.5, 0.8333, 0.1255], ["C", 0.5, 0.3333, 0.1255], ["C", 0.6667, 0.6667, 0.1255], ["C", 0.8333, 0.0, 0.1255], ["C", 0.6667, 0.1667, 0.1255], ["C", 0.8333, 0.5, 0.1255], ["C", 0.0, 0.8333, 0.1255], ["C", 0.0, 0.3333, 0.1255], ["Si", 0.1667, 0.6667, 0.1673], ["Si", 0.3333, 0.0, 0.1673], ["Si", 0.1667, 0.1667, 0.1673], ["Si", 0.3333, 0.5, 0.1673], ["Si", 0.5, 0.8333, 0.1673], ["Si", 0.5, 0.3333, 0.1673], ["Si", 0.6667, 0.6667, 0.1673], ["Si", 0.8333, 0.0, 0.1673], ["Si", 0.6667, 0.1667, 0.1673], ["Si", 0.8333, 0.5, 0.1673], ["Si", 0.0, 0.8333, 0.1673], ["Si", 0.0, 0.3333, 0.1673], ["C", 1.0, 0.5, 0.1811], ["C", 0.1667, 0.8333, 0.1811], ["C", 0.0, 0.0, 0.1811], ["C", 0.1667, 0.3333, 0.1811], ["C", 0.3333, 0.6667, 0.1811], ["C", 0.3333, 0.1667, 0.1811], ["C", 0.5, 0.5, 0.1811], ["C", 0.6667, 0.8333, 0.1811], ["C", 0.5, 1.0, 0.1811], ["C", 0.6667, 0.3333, 0.1811], ["C", 0.8333, 0.6667, 0.1811], ["C", 0.8333, 0.1667, 0.1811], ["Si", 1.0, 0.5, 0.223], ["Si", 0.1667, 0.8333, 0.223], ["Si", 0.0, 0.0, 0.223], ["Si", 0.1667, 0.3333, 0.223], ["Si", 0.3333, 0.6667, 0.223], ["Si", 0.3333, 0.1667, 0.223], ["Si", 0.5, 0.5, 0.223], ["Si", 0.6667, 0.8333, 0.223], ["Si", 0.5, 1.0, 0.223], ["Si", 0.6667, 0.3333, 0.223], ["Si", 0.8333, 0.6667, 0.223], ["Si", 0.8333, 0.1667, 0.223], ["C", 0.1667, 0.6667, 0.237], ["C", 0.3333, 0.0, 0.237], ["C", 0.1667, 0.1667, 0.237], ["C", 0.3333, 0.5, 0.237], ["C", 0.5, 0.8333, 0.237], ["C", 0.5, 0.3333, 0.237], ["C", 0.6667, 0.6667, 0.237], ["C", 0.8333, 0.0, 0.237], ["C", 0.6667, 0.1667, 0.237], ["C", 0.8333, 0.5, 0.237], ["C", 0.0, 0.8333, 0.237], ["C", 0.0, 0.3333, 0.237], ["H", 0.1667, 0.6667, 0.2607], ["H", 0.3333, 0.0, 0.2607], ["H", 0.1667, 0.1667, 0.2607], ["H", 0.3333, 0.5, 0.2607], ["H", 0.5, 0.8333, 0.2607], ["H", 0.5, 0.3333, 0.2607], ["H", 0.6667, 0.6667, 0.2607], ["H", 0.8333, 0.0, 0.2607], ["H", 0.6667, 0.1667, 0.2607], ["H", 0.8333, 0.5, 0.2607], ["H", 0.0, 0.8333, 0.2607], ["H", 0.0, 0.3333, 0.2607], ["O", 0.7499, 0.4127, 0.7435], ["Ti", 0.3785, 0.012, 0.8784], ["O", 0.8268, 0.1594, 0.6436], ["Ti", 0.1843, 0.1576, 0.6697], ["O", 0.9363, 0.7251, 0.9014], ["La", 0.0897, 0.4207, 0.6778], ["O", 0.1179, 0.6969, 0.6907], ["O", 0.5038, 0.8088, 0.7494], ["O", 0.6539, 0.3161, 0.9647], ["O", 0.6688, 0.0118, 0.921], ["O", 0.32, 0.5514, 0.7079], ["O", 0.0188, 0.1605, 0.6872], ["Ti", 0.799, 0.6124, 0.7392], ["O", 0.3798, 0.8729, 0.9086], ["O", 0.3249, 0.1646, 0.6428], ["O", 0.2881, 0.8964, 0.8445], ["Ti", 0.3569, 0.4175, 0.7276], ["Ti", 0.9597, 0.7563, 0.6778], ["O", 0.8483, 0.9286, 0.8859], ["O", 0.586, 0.1815, 0.696], ["O", 0.3419, 0.6871, 0.9618], ["O", 0.3084, 0.6604, 0.8635], ["O", 0.9759, 0.9825, 0.9621], ["O", 0.0345, 0.015, 0.7637], ["O", 0.3247, 0.4774, 0.7635], ["O", 0.552, 0.5144, 0.7242], ["O", 0.7222, 0.3378, 0.8187], ["O", 0.8213, 0.5966, 0.6971], ["La", 0.1728, 0.1269, 0.9303], ["O", 0.2393, 0.4759, 0.8208], ["O", 0.5217, 0.5115, 0.6443], ["O", 0.8308, 0.2189, 0.8643], ["O", 0.3211, 0.3055, 0.691], ["O", 0.2833, 0.2124, 0.7436], ["La", 0.2261, 0.67, 0.7436], ["O", 0.8632, 0.6837, 0.6431], ["O", 0.1467, 0.4887, 0.9173], ["O", 0.5584, 0.6662, 0.8453], ["Ti", 0.8584, 0.005, 0.6699], ["O", 0.8537, 0.8521, 0.6894], ["La", 0.5805, 0.3957, 0.6788], ["Ti", 0.9851, 0.3366, 0.9381], ["O", 0.2755, 0.942, 0.7551], ["O", 0.1488, 0.9904, 0.6961], ["O", 0.8284, 0.334, 0.9186], ["O", 0.9931, 0.4916, 0.6426], ["Ti", 0.1709, 0.0171, 0.7371], ["O", 0.5117, 0.0067, 0.9641], ["Ti", 0.4961, 0.2247, 0.8139], ["Ti", 0.7903, 0.0613, 0.8896], ["Ti", 0.9088, 0.8349, 0.7799], ["O", 0.4986, 0.6934, 0.913], ["O", 0.4737, 0.5079, 0.9615], ["Ti", 0.8852, 0.3676, 0.7554], ["O", 0.7423, 0.7505, 0.7511], ["O", 0.6912, 0.8585, 0.6442], ["O", 0.4914, 0.187, 0.8543], ["La", 0.978, 0.8411, 0.8565], ["O", 0.2808, 0.7505, 0.7953], ["O", 0.3125, 0.376, 0.907], ["O", 0.3358, 0.1736, 0.9639], ["O", 0.2861, 0.1054, 0.8106], ["La", 0.1054, 0.3593, 0.867], ["O", 0.8378, 0.1923, 0.9645], ["O", 0.172, 0.3129, 0.6424], ["O", 0.7893, 0.6071, 0.7862], ["O", 0.7099, 0.0185, 0.6921], ["Ti", 0.644, 0.1176, 0.666], ["O", 0.4031, 0.8608, 0.7], ["La", 0.7747, 0.7678, 0.931], ["O", 0.3149, 0.6745, 0.6456], ["O", 0.6672, 0.2955, 0.6428], ["La", 0.7777, 0.0895, 0.8165], ["La", 0.7212, 0.3678, 0.874], ["O", 0.0055, 0.4951, 0.9642], ["Ti", 0.3365, 0.5026, 0.9339], ["O", 0.5398, 0.1718, 0.9082], ["La", 0.2015, 0.2585, 0.7925], ["Ti", 0.2114, 0.6253, 0.8275], ["Ti", 0.2661, 0.9237, 0.8028], ["La", 0.557, 0.6243, 0.7927], ["O", 0.7909, 0.1759, 0.7671], ["O", 0.9911, 0.5028, 0.7838], ["O", 0.6412, 0.8342, 0.9641], ["Ti", 0.4906, 0.85, 0.9376], ["O", 0.0079, 0.0097, 0.642], ["O", 0.9841, 0.7507, 0.7434], ["O", 0.0272, 0.4243, 0.7285], ["O", 0.1657, 0.3431, 0.9619], ["O", 0.017, 0.1809, 0.8292], ["O", 0.0579, 0.8254, 0.8051], ["La", 0.5765, 0.7543, 0.7053], ["Ti", 0.652, 0.186, 0.9389], ["O", 0.485, 0.9886, 0.6434], ["O", 0.1652, 0.8464, 0.643], ["Ti", 0.5022, 0.7481, 0.8707], ["O", 0.0267, 0.5324, 0.8422], ["O", 0.8202, 0.5954, 0.8459], ["Ti", 0.2815, 0.8022, 0.669], ["O", 0.219, 0.0083, 0.8898], ["O", 0.6199, 0.9459, 0.8621], ["O", 0.4776, 0.378, 0.8021], ["O", 0.8104, 0.8708, 0.8078], ["La", 0.5452, 0.0404, 0.7425], ["O", 0.1714, 0.8515, 0.9638], ["Ti", 0.8647, 0.5264, 0.8125], ["O", 0.8453, 0.6592, 0.9637], ["O", 0.9824, 0.1975, 0.9102], ["O", 0.4958, 0.0692, 0.7949], ["La", 0.1029, 0.6951, 0.9274]]}, "structure_after_r2scan": {"lattice_angstrom": [[9.228, 5.328, 0.0], [-9.228, 5.328, 0.0], [0.0, 0.0, 45.154]], "sites_fractional": [["Si", 0.9999, 0.4975, 0.6078], ["Si", 0.1645, 0.8336, 0.6069], ["Si", 0.0037, 0.002, 0.6053], ["Si", 0.1693, 0.33, 0.6067], ["Si", 0.331, 0.6661, 0.6084], ["Si", 0.3347, 0.1674, 0.6068], ["Si", 0.5048, 0.5029, 0.6085], ["Si", 0.6727, 0.8354, 0.6087], ["Si", 0.4975, 0.9957, 0.6061], ["Si", 0.6683, 0.326, 0.6067], ["Si", 0.8358, 0.666, 0.6062], ["Si", 0.8353, 0.1651, 0.6065], ["C", 0.1662, 0.6668, 0.5936], ["C", 0.3332, 0.9993, 0.5933], ["C", 0.1699, 0.1663, 0.5919], ["C", 0.3354, 0.5012, 0.5945], ["C", 0.501, 0.8303, 0.5944], ["C", 0.5031, 0.3336, 0.594], ["C", 0.6696, 0.6683, 0.5937], ["C", 0.8357, 0.0001, 0.5927], ["C", 0.6665, 0.161, 0.5925], ["C", 0.8328, 0.4968, 0.5935], ["C", 0.0006, 0.8334, 0.5926], ["C", 0.0018, 0.3319, 0.5933], ["Si", 0.1665, 0.6665, 0.5516], ["Si", 0.3331, 0.9998, 0.5512], ["Si", 0.1673, 0.1667, 0.5507], ["Si", 0.3337, 0.5006, 0.5519], ["Si", 0.5001, 0.8323, 0.5518], ["Si", 0.5006, 0.3336, 0.5517], ["Si", 0.6671, 0.6671, 0.5516], ["Si", 0.8335, 0.9999, 0.5511], ["Si", 0.6665, 0.1654, 0.5509], ["Si", 0.8329, 0.4992, 0.5514], ["Si", 0.0001, 0.8332, 0.5509], ["Si", 0.0003, 0.3329, 0.5514], ["C", 0.1667, 0.5, 0.5373], ["C", 0.3333, 0.8333, 0.5373], ["C", 0.1667, 1.0, 0.5373], ["C", 0.3333, 0.3333, 0.5373], ["C", 0.5, 0.6667, 0.5373], ["C", 0.5, 0.1667, 0.5373], ["C", 0.6667, 0.5, 0.5373], ["C", 0.8333, 0.8333, 0.5373], ["C", 0.6667, 1.0, 0.5373], ["C", 0.8333, 0.3333, 0.5373], ["C", 0.0, 0.6667, 0.5373], ["C", 0.0, 0.1667, 0.5373], ["Si", 0.1667, 0.5, 0.4954], ["Si", 0.3333, 0.8333, 0.4954], ["Si", 0.1667, 1.0, 0.4954], ["Si", 0.3333, 0.3333, 0.4954], ["Si", 0.5, 0.6667, 0.4954], ["Si", 0.5, 0.1667, 0.4954], ["Si", 0.6667, 0.5, 0.4954], ["Si", 0.8333, 0.8333, 0.4954], ["Si", 0.6667, 1.0, 0.4954], ["Si", 0.8333, 0.3333, 0.4954], ["Si", 0.0, 0.6667, 0.4954], ["Si", 0.0, 0.1667, 0.4954], ["C", 0.1667, 0.6667, 0.4814], ["C", 0.3333, 0.0, 0.4814], ["C", 0.1667, 0.1667, 0.4814], ["C", 0.3333, 0.5, 0.4814], ["C", 0.5, 0.8333, 0.4814], ["C", 0.5, 0.3333, 0.4814], ["C", 0.6667, 0.6667, 0.4814], ["C", 0.8333, 0.0, 0.4814], ["C", 0.6667, 0.1667, 0.4814], ["C", 0.8333, 0.5, 0.4814], ["C", 0.0, 0.8333, 0.4814], ["C", 0.0, 0.3333, 0.4814], ["Si", 0.1667, 0.6667, 0.4396], ["Si", 0.3333, 0.0, 0.4396], ["Si", 0.1667, 0.1667, 0.4396], ["Si", 0.3333, 0.5, 0.4396], ["Si", 0.5, 0.8333, 0.4396], ["Si", 0.5, 0.3333, 0.4396], ["Si", 0.6667, 0.6667, 0.4396], ["Si", 0.8333, 0.0, 0.4396], ["Si", 0.6667, 0.1667, 0.4396], ["Si", 0.8333, 0.5, 0.4396], ["Si", 0.0, 0.8333, 0.4396], ["Si", 0.0, 0.3333, 0.4396], ["C", 1.0, 0.5, 0.4258], ["C", 0.1667, 0.8333, 0.4258], ["C", 0.0, 0.0, 0.4258], ["C", 0.1667, 0.3333, 0.4258], ["C", 0.3333, 0.6667, 0.4258], ["C", 0.3333, 0.1667, 0.4258], ["C", 0.5, 0.5, 0.4258], ["C", 0.6667, 0.8333, 0.4258], ["C", 0.5, 1.0, 0.4258], ["C", 0.6667, 0.3333, 0.4258], ["C", 0.8333, 0.6667, 0.4258], ["C", 0.8333, 0.1667, 0.4258], ["Si", 1.0, 0.5, 0.3839], ["Si", 0.1667, 0.8333, 0.3839], ["Si", 0.0, 0.0, 0.3839], ["Si", 0.1667, 0.3333, 0.3839], ["Si", 0.3333, 0.6667, 0.3839], ["Si", 0.3333, 0.1667, 0.3839], ["Si", 0.5, 0.5, 0.3839], ["Si", 0.6667, 0.8333, 0.3839], ["Si", 0.5, 1.0, 0.3839], ["Si", 0.6667, 0.3333, 0.3839], ["Si", 0.8333, 0.6667, 0.3839], ["Si", 0.8333, 0.1667, 0.3839], ["C", 0.1667, 0.6667, 0.3699], ["C", 0.3333, 0.0, 0.3699], ["C", 0.1667, 0.1667, 0.3699], ["C", 0.3333, 0.5, 0.3699], ["C", 0.5, 0.8333, 0.3699], ["C", 0.5, 0.3333, 0.3699], ["C", 0.6667, 0.6667, 0.3699], ["C", 0.8333, 0.0, 0.3699], ["C", 0.6667, 0.1667, 0.3699], ["C", 0.8333, 0.5, 0.3699], ["C", 0.0, 0.8333, 0.3699], ["C", 0.0, 0.3333, 0.3699], ["H", 0.1667, 0.6667, 0.3462], ["H", 0.3333, 0.0, 0.3462], ["H", 0.1667, 0.1667, 0.3462], ["H", 0.3333, 0.5, 0.3462], ["H", 0.5, 0.8333, 0.3462], ["H", 0.5, 0.3333, 0.3462], ["H", 0.6667, 0.6667, 0.3462], ["H", 0.8333, 0.0, 0.3462], ["H", 0.6667, 0.1667, 0.3462], ["H", 0.8333, 0.5, 0.3462], ["H", 0.0, 0.8333, 0.3462], ["H", 0.0, 0.3333, 0.3462], ["Si", 0.9993, 0.4996, 0.0001], ["Si", 0.1662, 0.8385, 0.9995], ["Si", 0.9929, 0.995, 0.9987], ["Si", 0.1653, 0.3335, 0.9998], ["Si", 0.3316, 0.6704, 0.9995], ["Si", 0.3341, 0.1686, 0.9998], ["Si", 0.4955, 0.5014, 0.9983], ["Si", 0.6606, 0.8325, 0.0002], ["Si", 0.4997, 0.0019, 0.0012], ["Si", 0.6639, 0.3327, 0.0008], ["Si", 0.8337, 0.6644, 0.9993], ["Si", 0.8323, 0.1692, 0.0011], ["C", 0.1653, 0.669, 0.0131], ["C", 0.3338, 0.0023, 0.014], ["C", 0.1631, 0.1651, 0.0127], ["C", 0.3307, 0.502, 0.013], ["C", 0.4966, 0.8337, 0.0144], ["C", 0.499, 0.3372, 0.0134], ["C", 0.665, 0.6662, 0.0126], ["C", 0.8296, 0.9998, 0.0133], ["C", 0.6655, 0.1673, 0.0147], ["C", 0.8323, 0.4984, 0.0137], ["C", 0.9978, 0.8331, 0.0138], ["C", 0.0004, 0.3339, 0.0142], ["Si", 0.1665, 0.6671, 0.0554], ["Si", 0.3333, 0.0003, 0.0557], ["Si", 0.1655, 0.1659, 0.0552], ["Si", 0.3328, 0.5004, 0.0554], ["Si", 0.499, 0.8331, 0.056], ["Si", 0.4999, 0.3345, 0.0554], ["Si", 0.6663, 0.6661, 0.0551], ["Si", 0.8328, 0.9997, 0.0555], ["Si", 0.6664, 0.1666, 0.0562], ["Si", 0.8332, 0.4997, 0.0556], ["Si", 0.9996, 0.8333, 0.0554], ["Si", 0.0003, 0.3334, 0.0559], ["C", 0.1667, 0.5, 0.0696], ["C", 0.3333, 0.8333, 0.0696], ["C", 0.1667, 1.0, 0.0696], ["C", 0.3333, 0.3333, 0.0696], ["C", 0.5, 0.6667, 0.0696], ["C", 0.5, 0.1667, 0.0696], ["C", 0.6667, 0.5, 0.0696], ["C", 0.8333, 0.8333, 0.0696], ["C", 0.6667, 1.0, 0.0696], ["C", 0.8333, 0.3333, 0.0696], ["C", 0.0, 0.6667, 0.0696], ["C", 0.0, 0.1667, 0.0696], ["Si", 0.1667, 0.5, 0.1115], ["Si", 0.3333, 0.8333, 0.1115], ["Si", 0.1667, 1.0, 0.1115], ["Si", 0.3333, 0.3333, 0.1115], ["Si", 0.5, 0.6667, 0.1115], ["Si", 0.5, 0.1667, 0.1115], ["Si", 0.6667, 0.5, 0.1115], ["Si", 0.8333, 0.8333, 0.1115], ["Si", 0.6667, 1.0, 0.1115], ["Si", 0.8333, 0.3333, 0.1115], ["Si", 0.0, 0.6667, 0.1115], ["Si", 0.0, 0.1667, 0.1115], ["C", 0.1667, 0.6667, 0.1255], ["C", 0.3333, 0.0, 0.1255], ["C", 0.1667, 0.1667, 0.1255], ["C", 0.3333, 0.5, 0.1255], ["C", 0.5, 0.8333, 0.1255], ["C", 0.5, 0.3333, 0.1255], ["C", 0.6667, 0.6667, 0.1255], ["C", 0.8333, 0.0, 0.1255], ["C", 0.6667, 0.1667, 0.1255], ["C", 0.8333, 0.5, 0.1255], ["C", 0.0, 0.8333, 0.1255], ["C", 0.0, 0.3333, 0.1255], ["Si", 0.1667, 0.6667, 0.1673], ["Si", 0.3333, 0.0, 0.1673], ["Si", 0.1667, 0.1667, 0.1673], ["Si", 0.3333, 0.5, 0.1673], ["Si", 0.5, 0.8333, 0.1673], ["Si", 0.5, 0.3333, 0.1673], ["Si", 0.6667, 0.6667, 0.1673], ["Si", 0.8333, 0.0, 0.1673], ["Si", 0.6667, 0.1667, 0.1673], ["Si", 0.8333, 0.5, 0.1673], ["Si", 0.0, 0.8333, 0.1673], ["Si", 0.0, 0.3333, 0.1673], ["C", 1.0, 0.5, 0.1811], ["C", 0.1667, 0.8333, 0.1811], ["C", 0.0, 0.0, 0.1811], ["C", 0.1667, 0.3333, 0.1811], ["C", 0.3333, 0.6667, 0.1811], ["C", 0.3333, 0.1667, 0.1811], ["C", 0.5, 0.5, 0.1811], ["C", 0.6667, 0.8333, 0.1811], ["C", 0.5, 1.0, 0.1811], ["C", 0.6667, 0.3333, 0.1811], ["C", 0.8333, 0.6667, 0.1811], ["C", 0.8333, 0.1667, 0.1811], ["Si", 1.0, 0.5, 0.223], ["Si", 0.1667, 0.8333, 0.223], ["Si", 0.0, 0.0, 0.223], ["Si", 0.1667, 0.3333, 0.223], ["Si", 0.3333, 0.6667, 0.223], ["Si", 0.3333, 0.1667, 0.223], ["Si", 0.5, 0.5, 0.223], ["Si", 0.6667, 0.8333, 0.223], ["Si", 0.5, 1.0, 0.223], ["Si", 0.6667, 0.3333, 0.223], ["Si", 0.8333, 0.6667, 0.223], ["Si", 0.8333, 0.1667, 0.223], ["C", 0.1667, 0.6667, 0.237], ["C", 0.3333, 0.0, 0.237], ["C", 0.1667, 0.1667, 0.237], ["C", 0.3333, 0.5, 0.237], ["C", 0.5, 0.8333, 0.237], ["C", 0.5, 0.3333, 0.237], ["C", 0.6667, 0.6667, 0.237], ["C", 0.8333, 0.0, 0.237], ["C", 0.6667, 0.1667, 0.237], ["C", 0.8333, 0.5, 0.237], ["C", 0.0, 0.8333, 0.237], ["C", 0.0, 0.3333, 0.237], ["H", 0.1667, 0.6667, 0.2607], ["H", 0.3333, 0.0, 0.2607], ["H", 0.1667, 0.1667, 0.2607], ["H", 0.3333, 0.5, 0.2607], ["H", 0.5, 0.8333, 0.2607], ["H", 0.5, 0.3333, 0.2607], ["H", 0.6667, 0.6667, 0.2607], ["H", 0.8333, 0.0, 0.2607], ["H", 0.6667, 0.1667, 0.2607], ["H", 0.8333, 0.5, 0.2607], ["H", 0.0, 0.8333, 0.2607], ["H", 0.0, 0.3333, 0.2607], ["O", 0.7665, 0.4021, 0.7464], ["Ti", 0.4017, 0.0245, 0.8799], ["O", 0.8259, 0.1549, 0.6436], ["Ti", 0.1876, 0.1598, 0.6702], ["O", 0.9664, 0.7636, 0.9028], ["La", 0.102, 0.4268, 0.6786], ["O", 0.1278, 0.6985, 0.6911], ["O", 0.5307, 0.8177, 0.7491], ["O", 0.6557, 0.3136, 0.9645], ["O", 0.6736, 0.0033, 0.9223], ["O", 0.3319, 0.5604, 0.7091], ["O", 0.0193, 0.1594, 0.6874], ["Ti", 0.8103, 0.6008, 0.7391], ["O", 0.3825, 0.8692, 0.9086], ["O", 0.329, 0.1697, 0.6433], ["O", 0.325, 0.914, 0.8448], ["Ti", 0.3659, 0.4235, 0.7289], ["Ti", 0.9587, 0.7422, 0.6758], ["O", 0.8392, 0.923, 0.883], ["O", 0.594, 0.1847, 0.6966], ["O", 0.342, 0.6858, 0.9619], ["O", 0.291, 0.649, 0.8596], ["O", 0.9775, 0.9827, 0.9624], ["O", 0.0607, 0.0052, 0.7639], ["O", 0.3374, 0.4805, 0.7652], ["O", 0.5588, 0.5132, 0.7244], ["O", 0.7315, 0.3525, 0.8181], ["O", 0.8258, 0.5859, 0.6973], ["La", 0.1768, 0.1187, 0.9307], ["O", 0.2149, 0.4444, 0.8206], ["O", 0.52, 0.5116, 0.6442], ["O", 0.842, 0.2093, 0.8626], ["O", 0.3173, 0.313, 0.6918], ["O", 0.3099, 0.2236, 0.7451], ["La", 0.2403, 0.6842, 0.7427], ["O", 0.8541, 0.6724, 0.6426], ["O", 0.1516, 0.4856, 0.9171], ["O", 0.5493, 0.6801, 0.8422], ["Ti", 0.8642, 0.0039, 0.6695], ["O", 0.871, 0.8507, 0.6881], ["La", 0.5726, 0.39, 0.6775], ["Ti", 0.9942, 0.3321, 0.9385], ["O", 0.308, 0.9483, 0.754], ["O", 0.1776, 0.0117, 0.6974], ["O", 0.8358, 0.3293, 0.9182], ["O", 0.9981, 0.4909, 0.6434], ["Ti", 0.2067, 0.031, 0.7376], ["O", 0.5149, 0.0045, 0.9641], ["Ti", 0.5143, 0.2349, 0.8147], ["Ti", 0.7846, 0.0538, 0.889], ["Ti", 0.9321, 0.8238, 0.7797], ["O", 0.4886, 0.6856, 0.9116], ["O", 0.4733, 0.5042, 0.9617], ["Ti", 0.9104, 0.3748, 0.7601], ["O", 0.7671, 0.7479, 0.7492], ["O", 0.6943, 0.8551, 0.6447], ["O", 0.5072, 0.2025, 0.8545], ["La", 0.9988, 0.8676, 0.8553], ["O", 0.2925, 0.744, 0.7962], ["O", 0.3129, 0.3682, 0.9076], ["O", 0.3384, 0.1729, 0.9642], ["O", 0.3046, 0.1005, 0.8088], ["La", 0.1117, 0.3478, 0.8684], ["O", 0.8369, 0.1896, 0.9646], ["O", 0.1722, 0.3162, 0.6426], ["O", 0.788, 0.5989, 0.7864], ["O", 0.7142, 0.0179, 0.6924], ["Ti", 0.6478, 0.1178, 0.6661], ["O", 0.4128, 0.8623, 0.6999], ["La", 0.785, 0.777, 0.9304], ["O", 0.3184, 0.6754, 0.6456], ["O", 0.667, 0.2939, 0.6428], ["La", 0.7968, 0.0682, 0.8171], ["La", 0.7459, 0.3681, 0.8726], ["O", 0.0079, 0.4937, 0.9639], ["Ti", 0.3407, 0.5004, 0.9336], ["O", 0.5543, 0.1676, 0.9074], ["La", 0.2153, 0.2503, 0.7935], ["Ti", 0.1814, 0.5901, 0.8232], ["Ti", 0.3181, 0.9317, 0.8044], ["La", 0.5714, 0.6311, 0.7907], ["O", 0.8237, 0.1821, 0.7707], ["O", 0.0166, 0.513, 0.7893], ["O", 0.6395, 0.8253, 0.9641], ["Ti", 0.4936, 0.8465, 0.9381], ["O", 0.0126, 0.0141, 0.6418], ["O", 0.9975, 0.7224, 0.746], ["O", 0.0436, 0.4281, 0.7317], ["O", 0.1646, 0.3388, 0.9623], ["O", 0.0334, 0.1464, 0.833], ["O", 0.0542, 0.7989, 0.8075], ["La", 0.5856, 0.753, 0.7039], ["Ti", 0.6642, 0.1862, 0.9397], ["O", 0.4871, 0.9887, 0.6436], ["O", 0.1602, 0.8405, 0.6437], ["Ti", 0.482, 0.7454, 0.8692], ["O", 0.014, 0.5104, 0.8464], ["O", 0.8314, 0.6069, 0.8483], ["Ti", 0.2905, 0.806, 0.6689], ["O", 0.2409, 0.0243, 0.8884], ["O", 0.6081, 0.9484, 0.8641], ["O", 0.4834, 0.381, 0.8046], ["O", 0.827, 0.8638, 0.8066], ["La", 0.5781, 0.0504, 0.7421], ["O", 0.1717, 0.8496, 0.9637], ["Ti", 0.8773, 0.5465, 0.8147], ["O", 0.8379, 0.6573, 0.9635], ["O", 0.9838, 0.1894, 0.9113], ["O", 0.5182, 0.0655, 0.7969], ["La", 0.111, 0.6947, 0.9271]]}, "definitions": "The barrier for holes is the channel's valence edge less the insulator's, and that for electrons is the insulator's conduction edge less the channel's. By our own rule, the glass's valence edge passes over one filled level for every 20 anions, which in oxides usually puts it 0.2 to 0.7 eV under the highest, and with nitrogen can put it further. Its conduction edge passes over up to as many empty levels that are spread over fewer than ten atoms.", "run_times": ["r²SCAN and HSE06 on the channel's crystal (8 atoms): 8 s on 16 vCPUs (Intel Xeon).", "melt, quench and vibrations of the glass with PET-MAD, 6 runs (98 atoms): 758 to 932 s each on 4 vCPUs (Intel Xeon).", "r²SCAN relaxation of the glass in the DFT code, 6 runs (98 atoms): 260 to 879 s each on 16 vCPUs (AMD EPYC, Intel Xeon).", "levels of the glass in the DFT code, once with HSE06 and twice with dielectric-dependent PBE0, 6 runs (98 atoms): 252 to 942 s each on 16 vCPUs (AMD EPYC, Intel Xeon).", "melt and quench of the insulator on the channel with PET-MAD, 10 runs (278 atoms): 784 to 2,990 s each on 16 vCPUs (AMD EPYC, Intel Xeon).", "r²SCAN relaxation of the stack in the DFT code, 10 runs (374 atoms): 285 to 459 s each on 16 vCPUs (Intel Xeon)."]}